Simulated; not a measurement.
{"reaction": "[TiOCl₂(OH)(H₂O)₂]⁻ + e⁻ ⇌ [TiCl₂(OH)₃(H₂O)]²⁻", "what": "Reduction of Ti(IV) with 2 × chloride, at a net charge of −1, to Ti(III), with no proton", "ligand": {"name": "chloride", "as_a_neutral_molecule": "HCl", "SMILES_without_its_movable_protons,_and_with_its_donors_numbered": "[Cl-:1]"}, "about": "An equilibrium in water at 25 °C and infinite dilution, of the sort that decides what wet etches, cleans and polishes dissolve and keep in solution. A complex here has one central atom, and is given in its lowest form found, with whatever number of bound waters that has. Ions and ligands are crossed to fill series, so many of these species would really precipitate, polymerise or react further, or form too slowly to be seen, and none of that is considered.", "series": ["Reduction of M(IV) with 2 × chloride, at a net charge of −1, to M(III), with no proton", "Reduction of Ti(IV) with 2 × L, at a net charge of −1, to Ti(III), with no proton", "Reduction of Ti(IV) with n × chloride, at a net charge of −1, to Ti(III), with no proton", "Reduction of Ti(IV) with 2 × chloride, at a net charge of q, to Ti(III), with no proton"], "method": {"solvent": "There are two models of the water, both inside a continuum. The fuller one gives each solute 12 explicit outer waters, beyond any that are bound to its centre. The other has no outer waters. The continuum has no hydrogen bonds, and hydrates small or highly charged ions too weakly, so without outer waters a reaction that neutralises charge is often too favourable by many powers of ten.", "structures": "The learned potential OrbMol-v2, with a cheap continuum and corrections from DFT, searched the number of bound waters, the donors, the protons' places, the shape and the conformation. The lowest forms were then relaxed in B3LYP-D4 by PySCF, in C-PCM water with SMD's radii, with def2-SVP on H to F, def2-TZVP on heavier atoms (less the main groups' f functions), and diffuse functions on N, chalcogens and halogens. They were ranked by their free energy in ωB97M-V, the main method, less 8 kJ/mol for each bound water, which is our estimate of its gain from outer waters. The lowest was given outer waters, as were any close second and any likely form with one or two more bound waters, which may last only among outer ones. The lowest of those was then taken, by that method and the potential's vibrations, or by DFT's own where those were in doubt. It's used in every method. The model with no outer waters uses the form from which that cluster was begun, which needn't be its own lowest. Except under its clusters, a species is described below as it is with no outer waters.", "outer_waters": "The learned potential searched about 250 arrangements of the outer waters on that form, and B3LYP-D4 relaxed the whole of the likeliest cluster in which the solute keeps its protons and ligands. Its vibrations are from one-sided differences of DFT's forces, less the potential's estimate of their anharmonic error. A solute X has the chemical potential of X(H₂O)₁₂, less that of (H₂O)₁₂ at a twelfth of the liquid's concentration. One minimum so stands for the liquid's many arrangements. Bound waters may come off as it relaxes, which leaves more than 12 outer ones, and those further ones are subtracted at water's own chemical potential. The solute's conformation isn't searched again among the waters, so it may keep an inner hydrogen bond that they would really open. A free ligand, or an ion with only water's ligands, usually has the mean of two or three independent searches. Any CCSD(T) value with outer waters is ωB97M-V's, plus what CCSD(T) changes in the reaction without them, in which each proton is for this counted as H₃O⁺ less H₂O. There is none if a species has another form among the waters.", "free_energies": "All methods share the terms for nuclear motion: a rigid rotor with B3LYP-D4's unscaled harmonic vibrations, from differences of its forces, with Grimme's free-rotor entropy for modes under about 100 cm⁻¹. Small imaginary wavenumbers, which waters' nearly free turns often give, count as real. The terms include the spin's multiplicity and the symmetry number, which for a complex and its clusters is that of its donors on the nearest ideal polyhedron, halved if it's chiral and its ligand isn't. A linear complex has the whole molecule's, if that is larger. Other forms, conformers and orbital degeneracy aren't counted. Solutes are at 1 mol/L, and water is the pure liquid.", "stand_ins": "So it searched again, with a closed-shell element standing in for the centre, for the forms and outer waters of [TiOCl₂(OH)(H₂O)₂]⁻, and for the forms and outer waters of [TiCl₂(OH)₃(H₂O)]²⁻. DFT relaxed both results with the real element, and the second was taken if it was clearly lower or a new form.", "energies": "Final energies are single points by PySCF, in the def2-TZVPD basis with density fitting, in SMD's continuum of water at 25 °C, with SMD18's radii for Br and I and at least 2 Å for each metal. Elements past Kr have def2's scalar-relativistic core potentials, and there is no other relativity, no spin–orbit coupling and no counterpoise correction. The second continuum is C-PCM, with 1.2 times the van der Waals radii (1.32 Å for H, and at least 2.4 Å for metals) and no surface tensions. The values in a vacuum are on the same structures. There most ions with two or more negative charges don't bind their last electrons, which only the basis holds in. Open shells are unrestricted. Several fillings of the centre's open shell were tried where its levels lie close.", "water": "With outer waters, a water molecule's chemical potential is the step from (H₂O)₁₂ to (H₂O)₁₃, by the means of about 16 searches of each. Without them, it's that of one molecule in the continuum, at 55.34 mol/L.", "protons": "With outer waters, the proton's chemical potential is calculated, as the step from (H₂O)₁₂ to H⁺(H₂O)₁₂. Without them it isn't calculated: its hydration free energy is −1112.5 kJ/mol, which Tissandier and colleagues derived from measurements (as given by Kelly, Cramer and Truhlar, J. Phys. Chem. B 111, 408).", "electrons": "The electron is at the standard hydrogen electrode, with H₂ gas at 1 bar calculated in the same method.", "properties": "Charges, spins and Wiberg's bond orders are of ωB97M-V's orbitals in SMD, in intrinsic atomic orbitals that are built on the free atoms' Hartree–Fock orbitals. The frontier levels are that calculation's too, where the lowest empty one is often a diffuse state, and the dipole is about the centre of mass.", "tests": "Of 464 species that were searched again with twice the starts, 13 came out over 14 kJ/mol lower with outer waters, which is 2.5 powers of ten in a constant, and 13 as much higher. The largest fall was 25 kJ/mol. Of 925 searches of outer waters on ions that had several, 1 ended over 25 kJ/mol above their middle one, or the lower of two. Such a stray is left out, but wouldn't be noticed in a complex with a ligand, which nearly always has only one. In 189 reactions with no outer waters, ωB97M-V/def2-QZVPPD was 2.9 kJ/mol from the main method on average (4.2% of their free energies' mean size). In 189 reactions with no outer waters, ωB97M-V by Psi4 was 0.9 kJ/mol from the main method on average (1.3% of their free energies' mean size).", "runs": "The runs below include those on rival forms, whose warnings needn't apply to the forms that are used."}, "results": [{"model": "with 12 outer waters", "equation": "[TiOCl₂(OH)(H₂O)₂]⁻ + e⁻ ⇌ [TiCl₂(OH)₃(H₂O)]²⁻", "known_error": "Against 76 potentials that were measured, or follow from measured constants, ωB97M-V's values with 12 outer waters were 0.20 V off on average (34% of their mean size), with a mean error of +0.12. The other methods' average misses were: PBE0-D3(BJ) 0.19, r²SCAN-D4 0.31, CCSD(T) 0.08 (on 12). Between like-charged cases that differ only in the ion or the ligand, the 104 changes were off by 35% of their measured mean size, and 96% of the 83 of 0.2 V or more had the right sign. Within one oxidation state, the 46 changes were off by 14% of their measured mean size, and 100% of the 35 of 0.2 V or more had the right sign. The check of ωB97M-V, whose marks were 0.3 V, 50% and 85%, was passed. For the 4 with this case's charges, the mean error was +0.44. For the 6 with this ligand, the mean error was +0.02, with a standard deviation of 0.19. Too few have this ion to give an error for those.", "scatter": "Independent searches of one solute's outer waters scatter by about 6 kJ/mol, which here is a standard deviation of about 0.08 in the value.", "standard potential against the hydrogen electrode, in V": {"ωB97M-V": -0.5, "PBE0-D3(BJ)": -0.62, "r²SCAN-D4": -1.01}, "agreement": "The 3 methods agree in sign, and span 0.51, or 102% of ωB97M-V's value. They share the structures and the model of the water, whose errors aren't in that spread."}, {"model": "with no outer waters", "equation": "[TiOCl₂(OH)(H₂O)₂]⁻ + e⁻ ⇌ [TiCl₂(OH)₃(H₂O)]²⁻", "known_error": "Against 76 potentials that were measured, or follow from measured constants, ωB97M-V's values with no outer waters were 0.47 V off on average (83% of their mean size), with a mean error of +0.43. The other methods' average misses were: PBE0-D3(BJ) 0.36, r²SCAN-D4 0.27, LC-ωPBE-D3(BJ) 0.44, CCSD(T) 0.29 (on 12). Between like-charged cases that differ only in the ion or the ligand, the 104 changes were off by 29% of their measured mean size, and 99% of the 83 of 0.2 V or more had the right sign. Within one oxidation state, the 46 changes were off by 18% of their measured mean size, and 100% of the 35 of 0.2 V or more had the right sign. The check of ωB97M-V, whose marks were 0.3 V, 50% and 85%, was missed. For the 4 with this case's charges, the mean error was +0.18. For the 6 with this ligand, the mean error was +0.51, with a standard deviation of 0.38. Too few have this ion to give an error for those.", "standard potential against the hydrogen electrode, in V": {"ωB97M-V": -0.8, "PBE0-D3(BJ)": -1.1, "r²SCAN-D4": -1.49, "LC-ωPBE-D3(BJ)": -0.93}, "agreement": "The 4 methods agree in sign, and span 0.69, or 86% of ωB97M-V's value. They share the structures and the model of the water, whose errors aren't in that spread.", "in_another_continuum": {"ωB97M-V in C-PCM": -0.82}}], "free_energy's_parts_kJ_per_mol, with H₂ as the reductant": {"ωB97M-V energy in a vacuum": 1710.0, "ωB97M-V SMD solvation": -491.9, "the protons' cited hydration": -1112.5, "B3LYP-D4 nuclear motion, with spin and symmetry": -28.8, "total with no outer waters": 76.8, "ωB97M-V change to the model with outer waters": -28.9, "total with 12 outer waters": 47.9}, "second_search": {"about": "The species were searched again, with twice the starts and other random numbers, and their outer waters once more. The record's other values are the first search's.", "equation": "[TiOCl₂(OH)(H₂O)₂]⁻ + e⁻ ⇌ [TiCl₂(OH)₃(H₂O)]²⁻", "ωB97M-V's standard potential against the hydrogen electrode, in V": {"with 12 outer waters": -0.41, "with no outer waters": -0.83}, "ωB97M-V_free_energy_above_the_first_search's_form_with_no_outer_waters_kJ_per_mol": {"[TiOCl₂(OH)(H₂O)₂]⁻": -2.3, "[TiCl₂(OH)₃(H₂O)]²⁻": 0.6}}, "species": [{"species": "[TiOCl₂(OH)(H₂O)₂]⁻", "spin": "singlet", "coordination_number": 6, "shape": "distorted octahedral", "opposite_each_other": ["Cl and Cl", "H₂O and O", "H₂O and OH"], "bonds_to_the_centre": [{"donor": "Cl", "B3LYP-D4_lengths_Å": [2.44, 2.441], "ωB97M-V_bond_orders": [0.54, 0.54]}, {"donor": "O", "B3LYP-D4_lengths_Å": [1.652], "ωB97M-V_bond_orders": [1.9]}, {"donor": "OH", "B3LYP-D4_lengths_Å": [1.879], "ωB97M-V_bond_orders": [0.87]}, {"donor": "H₂O", "B3LYP-D4_lengths_Å": [2.258, 2.549], "ωB97M-V_bond_orders": [0.24, 0.12]}], "ωB97M-V_charges_e": {"Ti": 1.21, "Cl, on average": -0.62, "O": -0.7, "H₂O, on average": 0.1, "OH": -0.46}, "most_positive_proton": {"on": "O", "ωB97M-V_charge_e": 0.426, "B3LYP-D4_bond_length_Å": 0.971}, "ωB97M-V_levels_eV": {"highest filled": -9.844, "lowest empty": 0.636}, "ωB97M-V_dipole_D": 13.49, "ωB97M-V_SMD_solvation_energy_kJ_per_mol": -319.0, "B3LYP-D4_zero_point_energy_kJ_per_mol": 175.0, "symmetry_number": 1, "searched": {"relaxations by the learned potential": 528, "constitutions ranked by DFT": 27, "forms that DFT began to relax": 14}, "other_forms": [{"form": "[TiOCl₂(OH)(H₂O)]⁻", "spin": "singlet", "shape": "square pyramidal", "donors": {"Cl": 2, "O": 1, "OH": 1, "H₂O": 1}, "free_energy_above_it_with_no_outer_waters_kJ_per_mol": {"ωB97M-V": -2.3, "PBE0-D3(BJ)": -7.7, "r²SCAN-D4": -3.3, "LC-ωPBE-D3(BJ)": -6.1}}, {"form": "[TiOCl₂(OH)]⁻", "spin": "singlet", "shape": "tetrahedral", "donors": {"Cl": 2, "OH": 1, "O": 1}, "free_energy_above_it_with_no_outer_waters_kJ_per_mol": {"ωB97M-V": -8.7, "PBE0-D3(BJ)": -19.4, "r²SCAN-D4": -10.4, "LC-ωPBE-D3(BJ)": -16.5}}], "B3LYP-D4_harmonic_wavenumbers_cm⁻¹": "85 103 111 141 151 159 166 176 194 197 216 238 268 292 326 344 398 419 444 576 593 666 944 1551 1562 3739 3758 3785 3818 3839", "B3LYP-D4_atoms_Å": "Ti 0.000 0.000 0.000; Cl -1.650 1.446 -1.068; Cl 1.743 -1.706 -0.076; O 0.639 1.037 1.116; O -0.902 -1.542 -1.818; O -1.208 -0.971 1.062; O 1.194 0.716 -1.778; H 1.770 0.041 -2.173; H -1.703 -1.653 0.582; H 0.662 1.080 -2.505; H -1.272 -1.034 -2.557; H -0.188 -2.072 -2.207", "forms_compared_with_outer_waters": {"about": "Each is from its own search, and as DFT left it. Their free energies are by ωB97M-V and the learned potential's vibrations, and are unsure by about 10 kJ/mol. ", "forms": [{"form": "[TiOCl₂(OH)(H₂O)₂]⁻", "spin": "singlet", "shape": "octahedral", "donors": {"Cl": 2, "O": 1, "H₂O": 2, "OH": 1}, "free_energy_kJ_per_mol": 0}, {"form": "[TiOCl₂(OH)]⁻", "spin": "singlet", "shape": "tetrahedral", "donors": {"Cl": 2, "OH": 1, "O": 1}, "free_energy_kJ_per_mol": 24}]}, "its_clusters_with_outer_waters": [{"hydrogen_bonds_given_to_the_outer_waters": 5, "hydrogen_bonds_taken_from_them": 7, "ωB97M-V_charge_on_them_e": -0.07, "B3LYP-D4_bonds_to_the_centre_Å": {"Cl": [2.453, 2.508], "O": [1.657], "OH": [1.873], "H₂O": [2.161, 2.586]}, "ωB97M-V_chemical_potential_less_that_with_no_outer_waters_kJ_per_mol": -0.3}], "the_first_cluster's_B3LYP-D4_atoms_Å": "Ti 0.000 0.000 0.000; Cl -1.649 1.130 -1.515; Cl 1.821 -1.442 0.790; O 0.131 1.230 1.102; O -0.055 -1.718 -1.932; O -1.341 -1.054 0.774; O 1.500 0.760 -1.356; H 1.896 0.197 -2.078; H -1.680 -1.840 0.292; H 1.273 1.626 -1.799; H -0.223 -1.257 -2.788; H 0.750 -2.254 -2.105; O 1.463 4.904 -0.816; H 1.697 4.322 -0.043; H 2.279 5.382 -1.030; O 3.857 1.351 -0.003; H 3.923 0.698 0.711; H 3.015 1.117 -0.461; O -2.069 -3.220 -0.900; H -2.899 -3.043 -1.368; H -1.373 -2.750 -1.422; O 2.271 -2.981 -2.874; H 2.461 -2.097 -3.276; H 2.169 -3.600 -3.612; O 0.743 3.008 -2.587; H -0.197 2.839 -2.390; H 1.014 3.764 -1.997; O -2.620 -0.346 3.041; H -3.312 -1.007 3.189; H -2.172 -0.635 2.203; O 1.476 1.537 -4.805; H 1.593 2.021 -5.637; H 1.280 2.212 -4.116; O 2.031 3.207 1.233; H 2.802 2.700 0.905; H 1.304 2.536 1.224; O 5.177 -0.168 -2.051; H 4.973 -1.058 -1.676; H 4.862 0.448 -1.356; O 4.284 -2.601 -0.994; H 3.657 -2.233 -0.341; H 3.683 -2.905 -1.711; O 2.790 -0.406 -3.398; H 3.707 -0.207 -3.088; H 2.523 0.281 -4.049; O -0.648 -0.231 -4.210; H -1.130 0.336 -3.575; H 0.097 0.336 -4.509"}, {"species": "[TiCl₂(OH)₃(H₂O)]²⁻", "spin": "doublet", "spins_tried": ["doublet"], "ωB97M-V_⟨S²⟩": 0.752, "coordination_number": 6, "shape": "distorted octahedral", "opposite_each_other": ["Cl and OH", "Cl and OH", "H₂O and OH"], "bonds_to_the_centre": [{"donor": "Cl", "B3LYP-D4_lengths_Å": [2.645, 2.7], "ωB97M-V_bond_orders": [0.34, 0.31]}, {"donor": "OH", "B3LYP-D4_lengths_Å": [1.906, 1.971, 1.976], "ωB97M-V_bond_orders": [0.79, 0.66, 0.64]}, {"donor": "H₂O", "B3LYP-D4_lengths_Å": [2.419], "ωB97M-V_bond_orders": [0.18]}], "ωB97M-V_charges_e": {"Ti": 1.23, "Cl, on average": -0.75, "OH, on average": -0.59, "H₂O": 0.04}, "ωB97M-V_spin_on_the_centre": 0.98, "most_positive_proton": {"on": "O", "ωB97M-V_charge_e": 0.404, "B3LYP-D4_bond_length_Å": 0.975}, "ωB97M-V_levels_eV": {"highest filled": -6.979, "lowest empty": 0.733}, "ωB97M-V_dipole_D": 5.92, "ωB97M-V_SMD_solvation_energy_kJ_per_mol": -810.9, "B3LYP-D4_zero_point_energy_kJ_per_mol": 166.3, "symmetry_number": 1, "searched": {"relaxations by the learned potential": 264, "constitutions ranked by DFT": 11, "forms that DFT began to relax": 14}, "other_forms": [{"form": "[TiCl₂(OH)₃]²⁻", "spin": "doublet", "shape": "trigonal bipyramidal", "donors": {"Cl": 2, "OH": 3}, "free_energy_above_it_with_no_outer_waters_kJ_per_mol": {"ωB97M-V": -11.6, "PBE0-D3(BJ)": -15.0, "r²SCAN-D4": -10.4, "LC-ωPBE-D3(BJ)": -15.8}}], "B3LYP-D4_harmonic_wavenumbers_cm⁻¹": "59 65 78 108 119 131 139 165 174 185 207 218 272 280 340 385 457 488 512 551 569 594 698 708 1593 3615 3724 3775 3780 3812", "B3LYP-D4_atoms_Å": "Ti 0.000 0.000 0.000; Cl -0.577 -1.952 1.690; Cl -0.257 1.977 1.821; O -1.803 0.078 -0.613; O 0.856 1.375 -1.124; O 1.947 -0.097 1.433; O 0.878 -1.379 -1.110; H 1.669 0.655 1.995; H -2.438 -0.550 -0.238; H 0.793 -2.257 -0.708; H 0.846 2.239 -0.685; H 1.711 -0.886 1.954", "forms_compared_with_outer_waters": {"about": "Each is from its own search, and as DFT left it. Their free energies are by ωB97M-V and the learned potential's vibrations, and are unsure by about 10 kJ/mol. ", "forms": [{"form": "[TiCl₂(OH)₃(H₂O)]²⁻", "spin": "doublet", "shape": "octahedral", "donors": {"Cl": 2, "OH": 3, "H₂O": 1}, "free_energy_kJ_per_mol": 0}, {"form": "[TiCl₂(OH)₃]²⁻", "spin": "doublet", "shape": "trigonal bipyramidal", "donors": {"Cl": 2, "OH": 3}, "free_energy_kJ_per_mol": 15}]}, "its_clusters_with_outer_waters": [{"hydrogen_bonds_given_to_the_outer_waters": 3, "hydrogen_bonds_taken_from_them": 10, "ωB97M-V_charge_on_them_e": -0.6, "B3LYP-D4_bonds_to_the_centre_Å": {"Cl": [2.637, 2.949], "OH": [1.924, 1.975, 1.992], "H₂O": [2.182]}, "ωB97M-V_chemical_potential_less_that_with_no_outer_waters_kJ_per_mol": -36.2}], "the_first_cluster's_B3LYP-D4_atoms_Å": "Ti 0.000 0.000 0.000; Cl -0.124 -1.938 1.783; Cl -1.075 1.932 1.952; O -1.827 -0.260 -0.546; O 0.496 1.471 -1.249; O 1.815 0.430 1.132; O 0.915 -1.277 -1.197; H 2.412 1.103 0.736; H -2.463 -0.648 0.073; H 0.926 -2.189 -0.870; H 0.110 2.340 -1.039; H 1.763 0.550 2.107; O 3.557 -0.883 -1.248; H 3.689 0.079 -1.145; H 2.562 -0.975 -1.252; O -2.501 1.187 -4.124; H -2.709 1.619 -3.260; H -2.446 0.235 -3.874; O -2.123 -1.385 -3.072; H -2.014 -1.029 -2.156; H -1.203 -1.500 -3.396; O 2.960 -2.785 0.867; H 3.278 -2.036 0.322; H 2.076 -2.503 1.177; O 0.314 1.391 -3.944; H -0.659 1.392 -4.090; H 0.402 1.425 -2.951; O -1.058 3.839 -0.485; H -1.071 3.440 0.416; H -1.041 4.799 -0.351; O 0.645 -1.382 -3.810; H 0.604 -0.424 -4.034; H 0.747 -1.361 -2.811; O 2.480 -4.329 -1.518; H 2.634 -3.829 -0.688; H 2.736 -3.707 -2.233; O 3.088 1.891 -0.788; H 2.133 1.828 -1.083; H 3.340 2.823 -0.864; O -2.981 2.054 -1.540; H -2.384 2.774 -1.246; H -2.581 1.237 -1.150; O 3.255 -2.442 -3.564; H 3.552 -1.826 -2.860; H 2.372 -2.086 -3.814; O 0.984 0.383 3.758; H 0.280 0.989 3.433; H 0.653 -0.494 3.475"}], "run_times": ["a search by a learned potential (OrbMol-v2, with a cheap continuum), with single points by B3LYP-D4 in C-PCM water in PySCF, 2 runs (3 to 15 atoms): 18 to 152 s each on 8 vCPUs (AMD EPYC).", "relaxation of the likeliest forms by B3LYP-D4 in C-PCM water, in PySCF, 10 runs (9 to 15 atoms): 41 to 1,219 s each on 8 vCPUs (AMD EPYC, Intel Xeon).", "a search by a learned potential (OrbMol-v2, with a cheap continuum), with single points and forces by B3LYP-D4 in C-PCM water in PySCF, 2 runs (12 to 15 atoms): 190 to 223 s each on 8 vCPUs (AMD EPYC).", "a search by a learned potential (OrbMol-v2, with a cheap continuum and a closed-shell stand-in for the centre), with single points by B3LYP-D4 in C-PCM water in PySCF (12 atoms): 65 s on 8 vCPUs (AMD EPYC).", "a search by a learned potential (OrbMol-v2, with a cheap continuum and a closed-shell stand-in for the centre), with single points and forces by B3LYP-D4 in C-PCM water in PySCF, 2 runs (12 to 15 atoms): 213 to 244 s each on 8 vCPUs (AMD EPYC).", "relaxation of the likeliest forms by B3LYP-D4 in C-PCM water, in PySCF (3 atoms): 17 s on 4 vCPUs (AMD EPYC).", "vibrations by B3LYP-D4 in C-PCM water, in PySCF, 6 runs (2 to 9 atoms): 5 to 233 s each on 4 vCPUs (AMD EPYC, Intel Xeon).", "def2-TZVPD single points in PySCF, in four functionals in SMD water, and in ωB97M-V also in C-PCM and a vacuum, 22 runs (2 to 12 atoms): 5 to 475 s each on 4 vCPUs (AMD EPYC, Intel Xeon).", "vibrations by B3LYP-D4 in C-PCM water, in PySCF, 6 runs (9 to 12 atoms): 118 to 220 s each on 16 vCPUs (AMD EPYC, Intel Xeon).", "a search for forms with more bound waters by a learned potential (OrbMol-v2, with a cheap continuum), with single points by B3LYP-D4 in C-PCM water in PySCF, 2 runs (15 atoms): 38 to 44 s each on 8 vCPUs (AMD EPYC).", "a search of outer waters by a learned potential (OrbMol-v2, with a cheap continuum), 8 runs (42 to 48 atoms): 501 to 748 s each on 32 vCPUs (AMD EPYC, Intel Xeon).", "relaxation with outer waters by B3LYP-D4 in C-PCM water, in PySCF, 16 runs (42 to 48 atoms): 577 to 2,211 s each on 16 vCPUs (AMD EPYC, Intel Xeon).", "a search of outer waters by a learned potential (OrbMol-v2, with a cheap continuum), with a closed-shell stand-in for the centre, 8 runs (42 to 48 atoms): 391 to 1,601 s each on 32 vCPUs (AMD EPYC, Intel Xeon).", "def2-TZVPD single points in PySCF, in three functionals in SMD water, 8 runs (42 to 48 atoms): 759 to 1,418 s each on 16 vCPUs (AMD EPYC, Intel Xeon).", "vibrations with outer waters by B3LYP-D4 in C-PCM water, in PySCF, 10 runs (48 atoms): 1,290 to 1,870 s each on 32 vCPUs (AMD EPYC, Intel Xeon).", "a search by a learned potential (OrbMol-v2, with a cheap continuum), with single points and forces by B3LYP-D4 in C-PCM water in PySCF, 2 runs (15 atoms): 164 to 204 s each on 16 vCPUs (AMD EPYC, Intel Xeon).", "a search by a learned potential (OrbMol-v2, with a cheap continuum and a closed-shell stand-in for the centre), with single points and forces by B3LYP-D4 in C-PCM water in PySCF, 2 runs (12 to 15 atoms): 174 to 233 s each on 16 vCPUs (AMD EPYC).", "relaxation by B3LYP-D4 in C-PCM water, in PySCF (2 atoms): 17 s on 4 vCPUs (AMD EPYC)."]}